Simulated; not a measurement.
{"material": "amorphous Ga₀.₈Ba₀.₂O₁.₄ on 4H-SiC", "family": "amorphous insulators on GaN and silicon carbide", "design": {"channel": "4H-SiC", "host": "Ga", "guest": "Ba", "share": 0.2, "nitrogen": 0}, "what": "one periodic stack of amorphous Ga₀.₈Ba₀.₂O₁.₄ and 4H-SiC(0001), with two interfaces", "formula": "Ba9Ga36C120H24O75Si120", "method": "Quenched from the melt with the learned potential PET-MAD, and partly relaxed in r²SCAN with the channel's inner planes held. The barriers use this stack's line-up, HSE06 edges for the channel, and dielectric-dependent PBE0 edges for the vibrating glass. The channel is two mirrored halves, whose backs are capped with hydrogen and face each other across a gap.", "check_against_measurements": {"summary": "Barriers for holes were compared with 18 photoemission values from three groups, mostly of simple oxides on GaN. A change of insulator within one group's values was 0.63 eV off, against 1.03 eV for predicting no change, but among the metal oxides alone it was hardly better than predicting no change. Barriers for electrons failed the same check (1.6 eV off, no better than no change), and oxynitrides, the interface's own dipole and the other properties are unchecked.", "properties": {"barrier for holes": {"bar": "missed, with an error in a change of 0.63 eV, where 0.5 was allowed and predicting no change gives 1.03", "least_change_taken_as_resolved": "0.65 eV"}}, "failed": {"barrier for electrons": "an error in a change of 1.63 eV, against a bar of 0.50 and 1.60 for predicting no change"}}, "known_limit": "Against 12 measured cases on GaN and SiC, ten of this method's conduction edges were within about 0.8 eV, as often high as low. MgO's was about 3 eV too low, and that of an oxide of Al and Ti 1.5 eV too high. So a change in the barrier for electrons between insulators was no better than predicting none.", "caveats": ["By our own rule, a cell is partly crystallised if its cations' strongest Bragg peak is over half a perfect crystal's. Glassy ones have 0.15 to 0.4 of it, and some lie between.", "The hybrid's gaps of these glasses can miss those of real films by about 2 eV either way. Silica's is 9.9 eV against a measured 8.9 (Afanas'ev and Stesmans, 2000), and MgO's barriers on GaN are 2.3 eV for holes and 0.1 for electrons, against a measured 1.2 and 2.8 (Supardan and colleagues, 2019)."], "quench_ps": 13.8, "partly_crystallised": false, "strongest_bragg_peak_of_the_cations": 0.147, "barriers_ev": {"electrons": -0.549, "holes": 2.693}, "r2scan_gap_at_one_k_point_ev": 1.888, "largest_force_left_ev_angstrom": 0.073, "structure_from_learned_potential": {"lattice_angstrom": [[9.228, 5.328, 0.0], [-9.228, 5.328, 0.0], [0.0, 0.0, 47.801]], "sites_fractional": [["Si", 0.0006, 0.5009, 0.5724], ["Si", 0.1677, 0.8346, 0.5727], ["Si", 0.999, 0.9982, 0.5739], ["Si", 0.1628, 0.3285, 0.5745], ["Si", 0.3326, 0.6672, 0.5729], ["Si", 0.3361, 0.1674, 0.5738], ["Si", 0.502, 0.4988, 0.5751], ["Si", 0.665, 0.8352, 0.573], ["Si", 0.4983, 0.9997, 0.5739], ["Si", 0.6686, 0.3367, 0.5723], ["Si", 0.833, 0.6668, 0.5724], ["Si", 0.8309, 0.1692, 0.5744], ["C", 0.1666, 0.6671, 0.5596], ["C", 0.3337, 0.0008, 0.5603], ["C", 0.167, 0.1651, 0.5608], ["C", 0.3322, 0.4971, 0.5618], ["C", 0.4991, 0.8343, 0.5595], ["C", 0.501, 0.3343, 0.5601], ["C", 0.6655, 0.6672, 0.5607], ["C", 0.8337, 0.0033, 0.561], ["C", 0.6661, 0.1675, 0.5608], ["C", 0.8342, 0.5008, 0.5593], ["C", 0.9999, 0.8342, 0.5599], ["C", 0.9986, 0.3324, 0.5606], ["Si", 0.1666, 0.6668, 0.5204], ["Si", 0.3333, 0.0001, 0.5208], ["Si", 0.1668, 0.1664, 0.5211], ["Si", 0.3331, 0.4991, 0.5214], ["Si", 0.4997, 0.8335, 0.5205], ["Si", 0.4999, 0.3336, 0.5207], ["Si", 0.6659, 0.6664, 0.5209], ["Si", 0.8335, 0.001, 0.521], ["Si", 0.6667, 0.1665, 0.5208], ["Si", 0.8335, 0.5002, 0.5202], ["Si", 0.0, 0.8338, 0.5206], ["Si", 0.9996, 0.3328, 0.5208], ["C", 0.1667, 0.5, 0.5076], ["C", 0.3333, 0.8333, 0.5076], ["C", 0.1667, 1.0, 0.5076], ["C", 0.3333, 0.3333, 0.5076], ["C", 0.5, 0.6667, 0.5076], ["C", 0.5, 0.1667, 0.5076], ["C", 0.6667, 0.5, 0.5076], ["C", 0.8333, 0.8333, 0.5076], ["C", 0.6667, 1.0, 0.5076], ["C", 0.8333, 0.3333, 0.5076], ["C", 0.0, 0.6667, 0.5076], ["C", 0.0, 0.1667, 0.5076], ["Si", 0.1667, 0.5, 0.4679], ["Si", 0.3333, 0.8333, 0.4679], ["Si", 0.1667, 1.0, 0.4679], ["Si", 0.3333, 0.3333, 0.4679], ["Si", 0.5, 0.6667, 0.4679], ["Si", 0.5, 0.1667, 0.4679], ["Si", 0.6667, 0.5, 0.4679], ["Si", 0.8333, 0.8333, 0.4679], ["Si", 0.6667, 1.0, 0.4679], ["Si", 0.8333, 0.3333, 0.4679], ["Si", 0.0, 0.6667, 0.4679], ["Si", 0.0, 0.1667, 0.4679], ["C", 0.1667, 0.6667, 0.4548], ["C", 0.3333, 0.0, 0.4548], ["C", 0.1667, 0.1667, 0.4548], ["C", 0.3333, 0.5, 0.4548], ["C", 0.5, 0.8333, 0.4548], ["C", 0.5, 0.3333, 0.4548], ["C", 0.6667, 0.6667, 0.4548], ["C", 0.8333, 0.0, 0.4548], ["C", 0.6667, 0.1667, 0.4548], ["C", 0.8333, 0.5, 0.4548], ["C", 0.0, 0.8333, 0.4548], ["C", 0.0, 0.3333, 0.4548], ["Si", 0.1667, 0.6667, 0.4153], ["Si", 0.3333, 0.0, 0.4153], ["Si", 0.1667, 0.1667, 0.4153], ["Si", 0.3333, 0.5, 0.4153], ["Si", 0.5, 0.8333, 0.4153], ["Si", 0.5, 0.3333, 0.4153], ["Si", 0.6667, 0.6667, 0.4153], ["Si", 0.8333, 0.0, 0.4153], ["Si", 0.6667, 0.1667, 0.4153], ["Si", 0.8333, 0.5, 0.4153], ["Si", 0.0, 0.8333, 0.4153], ["Si", 0.0, 0.3333, 0.4153], ["C", 1.0, 0.5, 0.4022], ["C", 0.1667, 0.8333, 0.4022], ["C", 0.0, 0.0, 0.4022], ["C", 0.1667, 0.3333, 0.4022], ["C", 0.3333, 0.6667, 0.4022], ["C", 0.3333, 0.1667, 0.4022], ["C", 0.5, 0.5, 0.4022], ["C", 0.6667, 0.8333, 0.4022], ["C", 0.5, 1.0, 0.4022], ["C", 0.6667, 0.3333, 0.4022], ["C", 0.8333, 0.6667, 0.4022], ["C", 0.8333, 0.1667, 0.4022], ["Si", 1.0, 0.5, 0.3626], ["Si", 0.1667, 0.8333, 0.3626], ["Si", 0.0, 0.0, 0.3626], ["Si", 0.1667, 0.3333, 0.3626], ["Si", 0.3333, 0.6667, 0.3626], ["Si", 0.3333, 0.1667, 0.3626], ["Si", 0.5, 0.5, 0.3626], ["Si", 0.6667, 0.8333, 0.3626], ["Si", 0.5, 1.0, 0.3626], ["Si", 0.6667, 0.3333, 0.3626], ["Si", 0.8333, 0.6667, 0.3626], ["Si", 0.8333, 0.1667, 0.3626], ["C", 0.1667, 0.6667, 0.3494], ["C", 0.3333, 0.0, 0.3494], ["C", 0.1667, 0.1667, 0.3494], ["C", 0.3333, 0.5, 0.3494], ["C", 0.5, 0.8333, 0.3494], ["C", 0.5, 0.3333, 0.3494], ["C", 0.6667, 0.6667, 0.3494], ["C", 0.8333, 0.0, 0.3494], ["C", 0.6667, 0.1667, 0.3494], ["C", 0.8333, 0.5, 0.3494], ["C", 0.0, 0.8333, 0.3494], ["C", 0.0, 0.3333, 0.3494], ["H", 0.1667, 0.6667, 0.327], ["H", 0.3333, 0.0, 0.327], ["H", 0.1667, 0.1667, 0.327], ["H", 0.3333, 0.5, 0.327], ["H", 0.5, 0.8333, 0.327], ["H", 0.5, 0.3333, 0.327], ["H", 0.6667, 0.6667, 0.327], ["H", 0.8333, 0.0, 0.327], ["H", 0.6667, 0.1667, 0.327], ["H", 0.8333, 0.5, 0.327], ["H", 0.0, 0.8333, 0.327], ["H", 0.0, 0.3333, 0.327], ["Si", 0.9978, 0.5019, 0.999], ["Si", 0.1674, 0.8362, 0.0024], ["Si", 0.0039, 0.0067, 0.9988], ["Si", 0.172, 0.3348, 0.9995], ["Si", 0.3312, 0.6695, 0.9996], ["Si", 0.3311, 0.1692, 0.9992], ["Si", 0.5013, 0.5029, 0.9992], ["Si", 0.6664, 0.8346, 0.002], ["Si", 0.4997, 0.0023, 0.0012], ["Si", 0.6659, 0.3365, 0.999], ["Si", 0.8375, 0.672, 0.0014], ["Si", 0.8308, 0.1648, 0.9986], ["C", 0.1642, 0.6659, 0.0135], ["C", 0.3344, 0.003, 0.0135], ["C", 0.1667, 0.1686, 0.014], ["C", 0.3357, 0.5048, 0.0127], ["C", 0.499, 0.8345, 0.0137], ["C", 0.5001, 0.336, 0.0124], ["C", 0.6685, 0.6681, 0.0134], ["C", 0.8341, 0.0018, 0.0129], ["C", 0.6675, 0.1696, 0.0126], ["C", 0.8335, 0.5023, 0.013], ["C", 0.0014, 0.8383, 0.0135], ["C", 0.9995, 0.3343, 0.0109], ["Si", 0.1659, 0.6657, 0.0528], ["Si", 0.3337, 0.001, 0.0529], ["Si", 0.1666, 0.1669, 0.0526], ["Si", 0.3339, 0.5007, 0.0523], ["Si", 0.4995, 0.8332, 0.0529], ["Si", 0.4997, 0.3337, 0.0521], ["Si", 0.6668, 0.6664, 0.0529], ["Si", 0.8341, 0.001, 0.0525], ["Si", 0.667, 0.1674, 0.0524], ["Si", 0.8334, 0.5002, 0.0526], ["Si", 0.0002, 0.8347, 0.0529], ["Si", 0.9997, 0.3333, 0.0517], ["C", 0.1667, 0.5, 0.0657], ["C", 0.3333, 0.8333, 0.0657], ["C", 0.1667, 1.0, 0.0657], ["C", 0.3333, 0.3333, 0.0657], ["C", 0.5, 0.6667, 0.0657], ["C", 0.5, 0.1667, 0.0657], ["C", 0.6667, 0.5, 0.0657], ["C", 0.8333, 0.8333, 0.0657], ["C", 0.6667, 1.0, 0.0657], ["C", 0.8333, 0.3333, 0.0657], ["C", 0.0, 0.6667, 0.0657], ["C", 0.0, 0.1667, 0.0657], ["Si", 0.1667, 0.5, 0.1053], ["Si", 0.3333, 0.8333, 0.1053], ["Si", 0.1667, 1.0, 0.1053], ["Si", 0.3333, 0.3333, 0.1053], ["Si", 0.5, 0.6667, 0.1053], ["Si", 0.5, 0.1667, 0.1053], ["Si", 0.6667, 0.5, 0.1053], ["Si", 0.8333, 0.8333, 0.1053], ["Si", 0.6667, 1.0, 0.1053], ["Si", 0.8333, 0.3333, 0.1053], ["Si", 0.0, 0.6667, 0.1053], ["Si", 0.0, 0.1667, 0.1053], ["C", 0.1667, 0.6667, 0.1185], ["C", 0.3333, 0.0, 0.1185], ["C", 0.1667, 0.1667, 0.1185], ["C", 0.3333, 0.5, 0.1185], ["C", 0.5, 0.8333, 0.1185], ["C", 0.5, 0.3333, 0.1185], ["C", 0.6667, 0.6667, 0.1185], ["C", 0.8333, 0.0, 0.1185], ["C", 0.6667, 0.1667, 0.1185], ["C", 0.8333, 0.5, 0.1185], ["C", 0.0, 0.8333, 0.1185], ["C", 0.0, 0.3333, 0.1185], ["Si", 0.1667, 0.6667, 0.158], ["Si", 0.3333, 0.0, 0.158], ["Si", 0.1667, 0.1667, 0.158], ["Si", 0.3333, 0.5, 0.158], ["Si", 0.5, 0.8333, 0.158], ["Si", 0.5, 0.3333, 0.158], ["Si", 0.6667, 0.6667, 0.158], ["Si", 0.8333, 0.0, 0.158], ["Si", 0.6667, 0.1667, 0.158], ["Si", 0.8333, 0.5, 0.158], ["Si", 0.0, 0.8333, 0.158], ["Si", 0.0, 0.3333, 0.158], ["C", 1.0, 0.5, 0.1711], ["C", 0.1667, 0.8333, 0.1711], ["C", 0.0, 0.0, 0.1711], ["C", 0.1667, 0.3333, 0.1711], ["C", 0.3333, 0.6667, 0.1711], ["C", 0.3333, 0.1667, 0.1711], ["C", 0.5, 0.5, 0.1711], ["C", 0.6667, 0.8333, 0.1711], ["C", 0.5, 1.0, 0.1711], ["C", 0.6667, 0.3333, 0.1711], ["C", 0.8333, 0.6667, 0.1711], ["C", 0.8333, 0.1667, 0.1711], ["Si", 1.0, 0.5, 0.2107], ["Si", 0.1667, 0.8333, 0.2107], ["Si", 0.0, 0.0, 0.2107], ["Si", 0.1667, 0.3333, 0.2107], ["Si", 0.3333, 0.6667, 0.2107], ["Si", 0.3333, 0.1667, 0.2107], ["Si", 0.5, 0.5, 0.2107], ["Si", 0.6667, 0.8333, 0.2107], ["Si", 0.5, 1.0, 0.2107], ["Si", 0.6667, 0.3333, 0.2107], ["Si", 0.8333, 0.6667, 0.2107], ["Si", 0.8333, 0.1667, 0.2107], ["C", 0.1667, 0.6667, 0.2239], ["C", 0.3333, 0.0, 0.2239], ["C", 0.1667, 0.1667, 0.2239], ["C", 0.3333, 0.5, 0.2239], ["C", 0.5, 0.8333, 0.2239], ["C", 0.5, 0.3333, 0.2239], ["C", 0.6667, 0.6667, 0.2239], ["C", 0.8333, 0.0, 0.2239], ["C", 0.6667, 0.1667, 0.2239], ["C", 0.8333, 0.5, 0.2239], ["C", 0.0, 0.8333, 0.2239], ["C", 0.0, 0.3333, 0.2239], ["H", 0.1667, 0.6667, 0.2463], ["H", 0.3333, 0.0, 0.2463], ["H", 0.1667, 0.1667, 0.2463], ["H", 0.3333, 0.5, 0.2463], ["H", 0.5, 0.8333, 0.2463], ["H", 0.5, 0.3333, 0.2463], ["H", 0.6667, 0.6667, 0.2463], ["H", 0.8333, 0.0, 0.2463], ["H", 0.6667, 0.1667, 0.2463], ["H", 0.8333, 0.5, 0.2463], ["H", 0.0, 0.8333, 0.2463], ["H", 0.0, 0.3333, 0.2463], ["Ga", 0.7467, 0.199, 0.8051], ["Ga", 0.4239, 0.401, 0.6929], ["Ba", 0.5628, 0.0091, 0.8751], ["O", 0.3212, 0.166, 0.9659], ["O", 0.0101, 0.0172, 0.9649], ["Ga", 0.9722, 0.5649, 0.682], ["Ga", 0.8485, 0.9905, 0.8325], ["O", 0.7826, 0.9932, 0.919], ["Ga", 0.0853, 0.3147, 0.806], ["O", 0.3222, 0.6795, 0.9653], ["O", 0.1302, 0.0617, 0.7149], ["O", 0.9202, 0.403, 0.659], ["O", 0.237, 0.4001, 0.8321], ["O", 0.1523, 0.2624, 0.776], ["Ga", 0.8042, 0.3868, 0.9387], ["O", 0.9848, 0.5104, 0.9636], ["O", 0.6007, 0.0227, 0.8176], ["O", 0.6573, 0.8411, 0.607], ["O", 0.5122, 0.489, 0.6093], ["O", 0.3054, 0.5908, 0.7421], ["O", 0.1667, 0.8302, 0.968], ["Ga", 0.9716, 0.8474, 0.8099], ["O", 0.8752, 0.6384, 0.81], ["O", 0.6849, 0.1371, 0.7088], ["O", 0.8336, 0.1805, 0.6108], ["O", 0.1125, 0.7172, 0.7637], ["O", 0.3498, 0.1715, 0.6079], ["O", 0.5173, 0.5234, 0.965], ["O", 0.0269, 0.003, 0.8343], ["Ga", 0.5695, 0.1944, 0.6922], ["O", 0.7445, 0.9253, 0.8643], ["Ga", 0.4943, 0.8379, 0.6238], ["Ga", 0.0847, 0.0997, 0.7532], ["O", 0.8351, 0.5652, 0.7056], ["Ga", 0.9612, 0.0408, 0.6975], ["O", 0.8196, 0.8521, 0.695], ["Ga", 0.7769, 0.8385, 0.7688], ["Ga", 0.3169, 0.1008, 0.7217], ["O", 0.7731, 0.8308, 0.8081], ["Ga", 0.1691, 0.1619, 0.9444], ["O", 0.3995, 0.6843, 0.7957], ["Ga", 0.1558, 0.9322, 0.8997], ["O", 0.1909, 0.3353, 0.9662], ["O", 0.3281, 0.734, 0.8507], ["Ba", 0.4364, 0.4563, 0.7646], ["O", 0.718, 0.6661, 0.7506], ["Ba", 0.2376, 0.4969, 0.6495], ["O", 0.0272, 0.6413, 0.8577], ["O", 0.1679, 0.7812, 0.9189], ["O", 0.2769, 0.9636, 0.8692], ["Ba", 0.3231, 0.5133, 0.9252], ["O", 0.7821, 0.3669, 0.8246], ["O", 0.4987, 0.9958, 0.608], ["Ba", 0.8544, 0.5102, 0.757], ["Ba", 0.7095, 0.7156, 0.6472], ["Ba", 0.2984, 0.1981, 0.8428], ["O", 0.9031, 0.179, 0.8187], ["Ga", 0.778, 0.3053, 0.6344], ["O", 0.4963, 0.9905, 0.9666], ["Ga", 0.0123, 0.6864, 0.9451], ["O", 0.8459, 0.6845, 0.966], ["O", 0.3837, 0.0228, 0.696], ["O", 0.2734, 0.0863, 0.76], ["O", 0.9244, 0.096, 0.7326], ["O", 0.8102, 0.1466, 0.964], ["Ba", 0.4942, 0.8371, 0.7091], ["Ga", 0.3284, 0.8402, 0.9453], ["Ga", 0.7894, 0.8568, 0.8953], ["O", 0.9976, 0.5051, 0.6068], ["O", 0.1406, 0.3093, 0.6087], ["Ga", 0.4981, 0.3226, 0.6285], ["O", 0.5644, 0.5894, 0.6971], ["Ga", 0.2608, 0.6803, 0.7683], ["O", 0.8723, 0.5612, 0.9189], ["O", 0.1562, 0.6038, 0.6919], ["O", 0.2295, 0.1107, 0.912], ["Ga", 0.6369, 0.9604, 0.9451], ["O", 0.6527, 0.9018, 0.7606], ["O", 0.001, 0.7153, 0.6576], ["O", 0.7109, 0.539, 0.8639], ["O", 0.3885, 0.8915, 0.7675], ["O", 0.2482, 0.3757, 0.7037], ["O", 0.7934, 0.2571, 0.9137], ["Ga", 0.1599, 0.4732, 0.717], ["O", 0.161, 0.8302, 0.6069], ["Ga", 0.5344, 0.8912, 0.7889], ["O", 0.6553, 0.6885, 0.9129], ["Ga", 0.7487, 0.6746, 0.7121], ["O", 0.604, 0.253, 0.6553], ["Ga", 0.9613, 0.5346, 0.8247], ["O", 0.9504, 0.8259, 0.8925], ["O", 0.6626, 0.8267, 0.9672], ["Ga", 0.2914, 0.5895, 0.827], ["Ga", 0.9836, 0.1486, 0.626], ["O", 0.481, 0.2881, 0.7151], ["O", 0.0928, 0.2554, 0.9183], ["O", 0.9925, 0.9985, 0.6084], ["O", 0.7574, 0.2331, 0.7684], ["Ba", 0.2031, 0.0048, 0.6508], ["Ga", 0.6885, 0.4922, 0.8274], ["O", 0.9773, 0.3887, 0.7306], ["Ga", 0.002, 0.6669, 0.6218], ["O", 0.0068, 0.1201, 0.6623], ["Ga", 0.8775, 0.6288, 0.8827], ["O", 0.4763, 0.8678, 0.9209], ["O", 0.6706, 0.3414, 0.6071], ["Ga", 0.8285, 0.2019, 0.7354], ["O", 0.0979, 0.5075, 0.8061], ["O", 0.8409, 0.6643, 0.6063], ["O", 0.4929, 0.7773, 0.6582], ["O", 0.3372, 0.6764, 0.6068], ["O", 0.983, 0.9195, 0.7717], ["O", 0.6697, 0.3443, 0.9651], ["Ga", 0.6813, 0.6747, 0.9492], ["O", 0.5197, 0.397, 0.8107], ["Ga", 0.9095, 0.1872, 0.9266], ["Ga", 0.2246, 0.9083, 0.7748], ["Ga", 0.2057, 0.8066, 0.8469], ["O", 0.3876, 0.3276, 0.6576], ["O", 0.1711, 0.8771, 0.8129]]}, "structure_after_r2scan": {"lattice_angstrom": [[9.228, 5.328, 0.0], [-9.228, 5.328, 0.0], [0.0, 0.0, 47.801]], "sites_fractional": [["Si", 0.0002, 0.4989, 0.5724], ["Si", 0.1669, 0.8325, 0.5725], ["Si", 0.9987, 0.9961, 0.5734], ["Si", 0.1615, 0.3261, 0.5745], ["Si", 0.332, 0.6656, 0.5729], ["Si", 0.3347, 0.1648, 0.5732], ["Si", 0.5008, 0.4969, 0.5751], ["Si", 0.6649, 0.8334, 0.5729], ["Si", 0.4975, 0.9978, 0.5737], ["Si", 0.6677, 0.3345, 0.5724], ["Si", 0.8328, 0.665, 0.5724], ["Si", 0.8304, 0.1666, 0.5741], ["C", 0.1661, 0.6653, 0.5596], ["C", 0.333, 0.9987, 0.5601], ["C", 0.1664, 0.1638, 0.5606], ["C", 0.3312, 0.4955, 0.562], ["C", 0.4988, 0.8326, 0.5596], ["C", 0.5006, 0.3327, 0.5601], ["C", 0.6652, 0.6655, 0.5608], ["C", 0.8332, 0.0012, 0.5608], ["C", 0.6655, 0.1658, 0.5609], ["C", 0.8332, 0.4986, 0.5594], ["C", 0.9994, 0.8321, 0.5597], ["C", 0.998, 0.3306, 0.5606], ["Si", 0.1666, 0.6664, 0.5205], ["Si", 0.3332, 0.9995, 0.5207], ["Si", 0.1667, 0.1661, 0.521], ["Si", 0.3329, 0.4987, 0.5215], ["Si", 0.4995, 0.8333, 0.5206], ["Si", 0.5001, 0.3335, 0.5207], ["Si", 0.6659, 0.6661, 0.521], ["Si", 0.8334, 0.0007, 0.5209], ["Si", 0.6666, 0.1663, 0.5209], ["Si", 0.8333, 0.4997, 0.5203], ["Si", 1.0, 0.8334, 0.5205], ["Si", 0.9996, 0.3326, 0.5209], ["C", 0.1667, 0.5, 0.5076], ["C", 0.3333, 0.8333, 0.5076], ["C", 0.1667, 1.0, 0.5076], ["C", 0.3333, 0.3333, 0.5076], ["C", 0.5, 0.6667, 0.5076], ["C", 0.5, 0.1667, 0.5076], ["C", 0.6667, 0.5, 0.5076], ["C", 0.8333, 0.8333, 0.5076], ["C", 0.6667, 1.0, 0.5076], ["C", 0.8333, 0.3333, 0.5076], ["C", 0.0, 0.6667, 0.5076], ["C", 0.0, 0.1667, 0.5076], ["Si", 0.1667, 0.5, 0.4679], ["Si", 0.3333, 0.8333, 0.4679], ["Si", 0.1667, 1.0, 0.4679], ["Si", 0.3333, 0.3333, 0.4679], ["Si", 0.5, 0.6667, 0.4679], ["Si", 0.5, 0.1667, 0.4679], ["Si", 0.6667, 0.5, 0.4679], ["Si", 0.8333, 0.8333, 0.4679], ["Si", 0.6667, 1.0, 0.4679], ["Si", 0.8333, 0.3333, 0.4679], ["Si", 0.0, 0.6667, 0.4679], ["Si", 0.0, 0.1667, 0.4679], ["C", 0.1667, 0.6667, 0.4548], ["C", 0.3333, 0.0, 0.4548], ["C", 0.1667, 0.1667, 0.4548], ["C", 0.3333, 0.5, 0.4548], ["C", 0.5, 0.8333, 0.4548], ["C", 0.5, 0.3333, 0.4548], ["C", 0.6667, 0.6667, 0.4548], ["C", 0.8333, 0.0, 0.4548], ["C", 0.6667, 0.1667, 0.4548], ["C", 0.8333, 0.5, 0.4548], ["C", 0.0, 0.8333, 0.4548], ["C", 0.0, 0.3333, 0.4548], ["Si", 0.1667, 0.6667, 0.4153], ["Si", 0.3333, 0.0, 0.4153], ["Si", 0.1667, 0.1667, 0.4153], ["Si", 0.3333, 0.5, 0.4153], ["Si", 0.5, 0.8333, 0.4153], ["Si", 0.5, 0.3333, 0.4153], ["Si", 0.6667, 0.6667, 0.4153], ["Si", 0.8333, 0.0, 0.4153], ["Si", 0.6667, 0.1667, 0.4153], ["Si", 0.8333, 0.5, 0.4153], ["Si", 0.0, 0.8333, 0.4153], ["Si", 0.0, 0.3333, 0.4153], ["C", 1.0, 0.5, 0.4022], ["C", 0.1667, 0.8333, 0.4022], ["C", 0.0, 0.0, 0.4022], ["C", 0.1667, 0.3333, 0.4022], ["C", 0.3333, 0.6667, 0.4022], ["C", 0.3333, 0.1667, 0.4022], ["C", 0.5, 0.5, 0.4022], ["C", 0.6667, 0.8333, 0.4022], ["C", 0.5, 1.0, 0.4022], ["C", 0.6667, 0.3333, 0.4022], ["C", 0.8333, 0.6667, 0.4022], ["C", 0.8333, 0.1667, 0.4022], ["Si", 1.0, 0.5, 0.3626], ["Si", 0.1667, 0.8333, 0.3626], ["Si", 0.0, 0.0, 0.3626], ["Si", 0.1667, 0.3333, 0.3626], ["Si", 0.3333, 0.6667, 0.3626], ["Si", 0.3333, 0.1667, 0.3626], ["Si", 0.5, 0.5, 0.3626], ["Si", 0.6667, 0.8333, 0.3626], ["Si", 0.5, 1.0, 0.3626], ["Si", 0.6667, 0.3333, 0.3626], ["Si", 0.8333, 0.6667, 0.3626], ["Si", 0.8333, 0.1667, 0.3626], ["C", 0.1667, 0.6667, 0.3494], ["C", 0.3333, 0.0, 0.3494], ["C", 0.1667, 0.1667, 0.3494], ["C", 0.3333, 0.5, 0.3494], ["C", 0.5, 0.8333, 0.3494], ["C", 0.5, 0.3333, 0.3494], ["C", 0.6667, 0.6667, 0.3494], ["C", 0.8333, 0.0, 0.3494], ["C", 0.6667, 0.1667, 0.3494], ["C", 0.8333, 0.5, 0.3494], ["C", 0.0, 0.8333, 0.3494], ["C", 0.0, 0.3333, 0.3494], ["H", 0.1667, 0.6667, 0.327], ["H", 0.3333, 0.0, 0.327], ["H", 0.1667, 0.1667, 0.327], ["H", 0.3333, 0.5, 0.327], ["H", 0.5, 0.8333, 0.327], ["H", 0.5, 0.3333, 0.327], ["H", 0.6667, 0.6667, 0.327], ["H", 0.8333, 0.0, 0.327], ["H", 0.6667, 0.1667, 0.327], ["H", 0.8333, 0.5, 0.327], ["H", 0.0, 0.8333, 0.327], ["H", 0.0, 0.3333, 0.327], ["Si", 0.998, 0.5001, 0.9995], ["Si", 0.1674, 0.8351, 0.0023], ["Si", 0.0035, 0.0046, 0.9987], ["Si", 0.1711, 0.333, 0.9993], ["Si", 0.331, 0.6679, 0.9999], ["Si", 0.3312, 0.1676, 0.9988], ["Si", 0.5003, 0.5008, 0.9994], ["Si", 0.6663, 0.8329, 0.002], ["Si", 0.4997, 0.001, 0.0012], ["Si", 0.6656, 0.3346, 0.9991], ["Si", 0.8373, 0.6703, 0.0016], ["Si", 0.8307, 0.1631, 0.9988], ["C", 0.1643, 0.6652, 0.0135], ["C", 0.3343, 0.002, 0.0133], ["C", 0.1669, 0.1673, 0.0137], ["C", 0.3347, 0.5028, 0.0125], ["C", 0.4993, 0.8334, 0.0136], ["C", 0.4996, 0.334, 0.0123], ["C", 0.668, 0.6667, 0.0133], ["C", 0.8341, 0.0003, 0.0128], ["C", 0.6675, 0.1682, 0.0126], ["C", 0.8332, 0.5008, 0.013], ["C", 0.0014, 0.837, 0.0135], ["C", 0.9995, 0.3326, 0.011], ["Si", 0.1659, 0.6656, 0.0528], ["Si", 0.3336, 0.0008, 0.0528], ["Si", 0.1666, 0.1666, 0.0525], ["Si", 0.3336, 0.5003, 0.0523], ["Si", 0.4996, 0.833, 0.0529], ["Si", 0.4995, 0.3332, 0.0521], ["Si", 0.6667, 0.6662, 0.0529], ["Si", 0.8341, 0.0006, 0.0525], ["Si", 0.6669, 0.167, 0.0524], ["Si", 0.8332, 0.4999, 0.0526], ["Si", 0.0003, 0.8345, 0.0529], ["Si", 0.9997, 0.3329, 0.0518], ["C", 0.1667, 0.5, 0.0657], ["C", 0.3333, 0.8333, 0.0657], ["C", 0.1667, 1.0, 0.0657], ["C", 0.3333, 0.3333, 0.0657], ["C", 0.5, 0.6667, 0.0657], ["C", 0.5, 0.1667, 0.0657], ["C", 0.6667, 0.5, 0.0657], ["C", 0.8333, 0.8333, 0.0657], ["C", 0.6667, 1.0, 0.0657], ["C", 0.8333, 0.3333, 0.0657], ["C", 0.0, 0.6667, 0.0657], ["C", 0.0, 0.1667, 0.0657], ["Si", 0.1667, 0.5, 0.1053], ["Si", 0.3333, 0.8333, 0.1053], ["Si", 0.1667, 1.0, 0.1053], ["Si", 0.3333, 0.3333, 0.1053], ["Si", 0.5, 0.6667, 0.1053], ["Si", 0.5, 0.1667, 0.1053], ["Si", 0.6667, 0.5, 0.1053], ["Si", 0.8333, 0.8333, 0.1053], ["Si", 0.6667, 1.0, 0.1053], ["Si", 0.8333, 0.3333, 0.1053], ["Si", 0.0, 0.6667, 0.1053], ["Si", 0.0, 0.1667, 0.1053], ["C", 0.1667, 0.6667, 0.1185], ["C", 0.3333, 0.0, 0.1185], ["C", 0.1667, 0.1667, 0.1185], ["C", 0.3333, 0.5, 0.1185], ["C", 0.5, 0.8333, 0.1185], ["C", 0.5, 0.3333, 0.1185], ["C", 0.6667, 0.6667, 0.1185], ["C", 0.8333, 0.0, 0.1185], ["C", 0.6667, 0.1667, 0.1185], ["C", 0.8333, 0.5, 0.1185], ["C", 0.0, 0.8333, 0.1185], ["C", 0.0, 0.3333, 0.1185], ["Si", 0.1667, 0.6667, 0.158], ["Si", 0.3333, 0.0, 0.158], ["Si", 0.1667, 0.1667, 0.158], ["Si", 0.3333, 0.5, 0.158], ["Si", 0.5, 0.8333, 0.158], ["Si", 0.5, 0.3333, 0.158], ["Si", 0.6667, 0.6667, 0.158], ["Si", 0.8333, 0.0, 0.158], ["Si", 0.6667, 0.1667, 0.158], ["Si", 0.8333, 0.5, 0.158], ["Si", 0.0, 0.8333, 0.158], ["Si", 0.0, 0.3333, 0.158], ["C", 1.0, 0.5, 0.1711], ["C", 0.1667, 0.8333, 0.1711], ["C", 0.0, 0.0, 0.1711], ["C", 0.1667, 0.3333, 0.1711], ["C", 0.3333, 0.6667, 0.1711], ["C", 0.3333, 0.1667, 0.1711], ["C", 0.5, 0.5, 0.1711], ["C", 0.6667, 0.8333, 0.1711], ["C", 0.5, 1.0, 0.1711], ["C", 0.6667, 0.3333, 0.1711], ["C", 0.8333, 0.6667, 0.1711], ["C", 0.8333, 0.1667, 0.1711], ["Si", 1.0, 0.5, 0.2107], ["Si", 0.1667, 0.8333, 0.2107], ["Si", 0.0, 0.0, 0.2107], ["Si", 0.1667, 0.3333, 0.2107], ["Si", 0.3333, 0.6667, 0.2107], ["Si", 0.3333, 0.1667, 0.2107], ["Si", 0.5, 0.5, 0.2107], ["Si", 0.6667, 0.8333, 0.2107], ["Si", 0.5, 1.0, 0.2107], ["Si", 0.6667, 0.3333, 0.2107], ["Si", 0.8333, 0.6667, 0.2107], ["Si", 0.8333, 0.1667, 0.2107], ["C", 0.1667, 0.6667, 0.2239], ["C", 0.3333, 0.0, 0.2239], ["C", 0.1667, 0.1667, 0.2239], ["C", 0.3333, 0.5, 0.2239], ["C", 0.5, 0.8333, 0.2239], ["C", 0.5, 0.3333, 0.2239], ["C", 0.6667, 0.6667, 0.2239], ["C", 0.8333, 0.0, 0.2239], ["C", 0.6667, 0.1667, 0.2239], ["C", 0.8333, 0.5, 0.2239], ["C", 0.0, 0.8333, 0.2239], ["C", 0.0, 0.3333, 0.2239], ["H", 0.1667, 0.6667, 0.2463], ["H", 0.3333, 0.0, 0.2463], ["H", 0.1667, 0.1667, 0.2463], ["H", 0.3333, 0.5, 0.2463], ["H", 0.5, 0.8333, 0.2463], ["H", 0.5, 0.3333, 0.2463], ["H", 0.6667, 0.6667, 0.2463], ["H", 0.8333, 0.0, 0.2463], ["H", 0.6667, 0.1667, 0.2463], ["H", 0.8333, 0.5, 0.2463], ["H", 0.0, 0.8333, 0.2463], ["H", 0.0, 0.3333, 0.2463], ["Ga", 0.7403, 0.1767, 0.806], ["Ga", 0.4165, 0.3791, 0.6925], ["Ba", 0.5721, 0.0084, 0.8755], ["O", 0.3221, 0.1636, 0.9653], ["O", 0.0094, 0.0128, 0.9646], ["Ga", 0.9691, 0.5496, 0.6812], ["Ga", 0.8464, 0.9664, 0.8328], ["O", 0.7825, 0.9902, 0.9187], ["Ga", 0.076, 0.288, 0.8056], ["O", 0.3223, 0.6771, 0.9656], ["O", 0.121, 0.0352, 0.7148], ["O", 0.9142, 0.3869, 0.6588], ["O", 0.2321, 0.3767, 0.8304], ["O", 0.1398, 0.2327, 0.7756], ["Ga", 0.8078, 0.3825, 0.9397], ["O", 0.9861, 0.5067, 0.9641], ["O", 0.5919, 0.0013, 0.8183], ["O", 0.6573, 0.8389, 0.6069], ["O", 0.5089, 0.4856, 0.6094], ["O", 0.3121, 0.5723, 0.7405], ["O", 0.1666, 0.8287, 0.9678], ["Ga", 0.9669, 0.8202, 0.8103], ["O", 0.8666, 0.6094, 0.8106], ["O", 0.6856, 0.1265, 0.7099], ["O", 0.8314, 0.1736, 0.6106], ["O", 0.1175, 0.6998, 0.762], ["O", 0.3473, 0.167, 0.6073], ["O", 0.5143, 0.5196, 0.965], ["O", 0.0253, 0.98, 0.8339], ["Ga", 0.566, 0.1764, 0.6923], ["O", 0.7434, 0.9112, 0.8646], ["Ga", 0.4954, 0.8364, 0.6234], ["Ga", 0.0728, 0.069, 0.7531], ["O", 0.8329, 0.5468, 0.7058], ["Ga", 0.9533, 0.0182, 0.6974], ["O", 0.806, 0.8301, 0.6967], ["Ga", 0.7657, 0.8042, 0.77], ["Ga", 0.3086, 0.0751, 0.7213], ["O", 0.7683, 0.8026, 0.8094], ["Ga", 0.1695, 0.1558, 0.9442], ["O", 0.3906, 0.6624, 0.7952], ["Ga", 0.1549, 0.9166, 0.9], ["O", 0.1871, 0.3306, 0.9658], ["O", 0.3188, 0.707, 0.8503], ["Ba", 0.424, 0.4173, 0.7663], ["O", 0.7021, 0.634, 0.7506], ["Ba", 0.2462, 0.4951, 0.6485], ["O", 0.0202, 0.6228, 0.8589], ["O", 0.1675, 0.7694, 0.9193], ["O", 0.2744, 0.9438, 0.8693], ["Ba", 0.3232, 0.5134, 0.9262], ["O", 0.7713, 0.3384, 0.8274], ["O", 0.4979, 0.9939, 0.608], ["Ba", 0.8587, 0.4955, 0.7573], ["Ba", 0.7115, 0.7138, 0.6465], ["Ba", 0.2867, 0.1856, 0.8499], ["O", 0.8955, 0.1523, 0.8189], ["Ga", 0.771, 0.291, 0.6342], ["O", 0.4965, 0.989, 0.9666], ["Ga", 0.0115, 0.6818, 0.946], ["O", 0.8458, 0.6823, 0.9661], ["O", 0.3823, 0.0024, 0.6959], ["O", 0.264, 0.0601, 0.7595], ["O", 0.9172, 0.0737, 0.7326], ["O", 0.8104, 0.1439, 0.964], ["Ba", 0.509, 0.8251, 0.709], ["Ga", 0.3296, 0.8368, 0.9458], ["Ga", 0.7904, 0.8501, 0.8964], ["O", 0.9979, 0.5015, 0.6067], ["O", 0.1379, 0.3037, 0.6089], ["Ga", 0.4952, 0.3169, 0.6274], ["O", 0.5598, 0.5671, 0.6947], ["Ga", 0.268, 0.6665, 0.7655], ["O", 0.8723, 0.5555, 0.9197], ["O", 0.1493, 0.5804, 0.6917], ["O", 0.2253, 0.0975, 0.9111], ["Ga", 0.6376, 0.9585, 0.9455], ["O", 0.6516, 0.8798, 0.7624], ["O", 0.0014, 0.7035, 0.6578], ["O", 0.7062, 0.5183, 0.8649], ["O", 0.3916, 0.8772, 0.7674], ["O", 0.239, 0.3501, 0.7027], ["O", 0.8036, 0.259, 0.9138], ["Ga", 0.1583, 0.453, 0.7166], ["O", 0.1598, 0.8261, 0.6068], ["Ga", 0.5299, 0.8691, 0.7899], ["O", 0.6562, 0.6814, 0.9133], ["Ga", 0.7381, 0.6482, 0.712], ["O", 0.5999, 0.2362, 0.6557], ["Ga", 0.9506, 0.5071, 0.8271], ["O", 0.9494, 0.8158, 0.8923], ["O", 0.6618, 0.8233, 0.967], ["Ga", 0.278, 0.5647, 0.8259], ["Ga", 0.9814, 0.1408, 0.6258], ["O", 0.4702, 0.2655, 0.7152], ["O", 0.0952, 0.2468, 0.9174], ["O", 0.9931, 0.9943, 0.6079], ["O", 0.7558, 0.2161, 0.7696], ["Ba", 0.2072, 0.9985, 0.6496], ["Ga", 0.6798, 0.4659, 0.8288], ["O", 0.9829, 0.3696, 0.7335], ["Ga", 0.0016, 0.6621, 0.6214], ["O", 0.9893, 0.0903, 0.6618], ["Ga", 0.8724, 0.6163, 0.8837], ["O", 0.4777, 0.8658, 0.9209], ["O", 0.6683, 0.3375, 0.6075], ["Ga", 0.8283, 0.1852, 0.7365], ["O", 0.0825, 0.4778, 0.8074], ["O", 0.8412, 0.6615, 0.6064], ["O", 0.4949, 0.7759, 0.658], ["O", 0.3378, 0.6751, 0.6068], ["O", 0.9718, 0.888, 0.7716], ["O", 0.6695, 0.3403, 0.9651], ["Ga", 0.6796, 0.6694, 0.9499], ["O", 0.5085, 0.3679, 0.8132], ["Ga", 0.9133, 0.1827, 0.9274], ["Ga", 0.2247, 0.8875, 0.7755], ["Ga", 0.2014, 0.7844, 0.8477], ["O", 0.3817, 0.3094, 0.657], ["O", 0.1622, 0.8443, 0.8128]]}, "definitions": "The barrier for holes is the channel's valence edge less the insulator's, and that for electrons is the insulator's conduction edge less the channel's. By our own rule, the glass's valence edge passes over one filled level for every 20 anions, which in oxides usually puts it 0.2 to 0.7 eV under the highest, and with nitrogen can put it further. Its conduction edge passes over up to as many empty levels that are spread over fewer than ten atoms.", "run_times": ["r²SCAN and HSE06 on the channel's crystal (8 atoms): 8 s on 16 vCPUs (Intel Xeon).", "melt, quench and vibrations of the glass with PET-MAD, 6 runs (120 atoms): 3,152 to 3,788 s each on 4 vCPUs (AMD EPYC).", "r²SCAN relaxation of the glass in the DFT code, 6 runs (120 atoms): 149 to 359 s each on 16 vCPUs (AMD EPYC, Intel Xeon).", "levels of the glass in the DFT code, once with HSE06 and twice with dielectric-dependent PBE0, 6 runs (120 atoms): 638 to 906 s each on 16 vCPUs (AMD EPYC, Intel Xeon).", "melt and quench of the insulator on the channel with PET-MAD, 10 runs (288 atoms): 1,156 to 4,419 s each on 16 vCPUs (AMD EPYC).", "r²SCAN relaxation of the stack in the DFT code, 10 runs (384 atoms): 206 to 822 s each on 16 vCPUs (Intel Xeon)."]}